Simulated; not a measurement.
{"film": "amorphous In–Ga oxide (In:Ga = 1:2)", "defect": "one added O", "series": "Added O atoms in amorphous In–Ga oxide (In:Ga = 1:2), from site to site", "method": "Plane-wave PAW DFT in our DFT code, at the one k-point (¼, ¼, ¼) and at the film's own fixed lattice. r²SCAN found the structures, with the middle of a smooth cutoff at 330 eV in the searches and then at 540 eV. HSE06, DD-PBE0 and HISS are single points at those structures, at 510 eV. DD-PBE0 has 1/ε∞ = 0.284 of exact exchange, by the film's calculated ε∞, and HISS is a double range-separated hybrid. An even number of electrons was relaxed without spin, and then tested for a lower magnetic state in r²SCAN, but in the hybrids only at a peroxide's saddles with a narrow gap. \"HSE06, relaxed\" is no single point, but has each structure converged again in HSE06. At each charge DFT relaxed starting structures about the site. Where a first round of those gave a form of the wanted sort, with an even number of electrons, a learned potential proposed more. The lowest form of that sort was taken, which needn't be the lowest in the cell. Where hops were searched, it then settled, step by step, into any lower minimum that it reaches with its charge kept, either over less than 0.2 eV or, if that minimum is no hop away, by a way no higher than its lowest hop. The film wasn't annealed about it. At −2 the added O is an oxide ion like the rest, and is taken to be the one that is left over when all O are matched to the perfect film's sites by the least movement. At 0 two O are bonded, as a peroxide. The first starts lay within about 3.5 Å of the chosen O, and were followed wherever they relaxed to. The charge −1, which has one hole within 4.2 Å of the added O, was searched from their forms. A single hole counts as trapped if two atoms have at least 0.45 of its spin in r²SCAN, by Hirshfeld's moments. r²SCAN tends to spread a hole, and to distort the film too little about it. It may find none where a hybrid would, and the hybrids' single points may bind one too weakly. That, or a missed form, would make the correlation energy U too low. So a hole was also relaxed in HSE06 directly, with the metals pushed back from one O near the defect, and the spin set there. It began from r²SCAN's lowest minimum, or from the form with no hole, and r²SCAN's starts may include its result. In \"HSE06, relaxed\", levels and comparisons between sites take the lower of the two forms, unless that hole went over 4.2 Å away. Where it's over 0.1 eV the lower, those comparisons leave out the other methods' values that involve this charge, as a film's means always do. They leave out those values in every method where HSE06's hole didn't stay at the defect, and r²SCAN's lies over 0.2 eV above one that spread or went elsewhere. A formation energy has the Fermi level at the same method's conduction edge, counts O from ½O₂ at rest, and has Kumagai and Oba's correction for a charge's images. A level (q/q′) is the Fermi level at which those charges' lowest forms tie. Unless they say otherwise, levels are counted from the same method's conduction edge in the perfect cell, with its atoms at rest, so a positive one is in the band. The valence edge is that cell's highest filled level, and a level under it means that the holes would rather be in the band. Two charges' forms may lie at different places, and what is calculated from both then includes the energy of that move. The edges are from a 2×2×2 mesh through Γ. Electrons that spread over more than a quarter of the atoms are the band's, and give no value. Atoms' charges and spins, lengths and harmonic wavenumbers are r²SCAN's, the last with all but the defect's own atoms held. A free energy adds the ideal gases, those atoms' modes and an O₂'s spin states, less the chosen O's three modes for each O of the film that those atoms include or replace, and no other change in the film's vibrations or edges. To see whether the glass itself had relaxed, each of r²SCAN's forms was undone and relaxed, which can miss a gain. A form one hop away wasn't, and may include one. It's the end of a hop that was recorded, and others may end lower. In, Ga and Zn count as bonded to O, F or N within 2.65, 2.35 and 2.5 Å, and to Cl within 0.35 more. Two anions are bonded within 2.1 Å, or 2.3 with Cl. A metal's count of O leaves out an added O₂. Its bond to O is broken or made if it passes that length by 0.15 Å on both sides. Coordinates are in Å from the middle of the defect's anions, or from the O that has most of a lone hole, as are a form's distances to the chosen site and to other forms. The film's change leaves out any atom that is added or taken out, with its bonds.", "film's_making": "The film is modelled by 8 cubic, periodic and stoichiometric cells of 180 atoms, with no surface and no hydrogen of their own. A learned potential cooled each from a melt, at 10 K/ps from 1,900 to 700 K, at no pressure. r²SCAN relaxed the cells to zero pressure, though a cube keeps a shear stress of about 1 GPa, and aged them: it put a vacancy (neutral, and +2) or a proton at each O, or a hydride beside each metal atom, relaxed, undid that and relaxed again, and kept any form that was over 0.04 eV lower with no O–O or metal–metal bond. A wider search can still find lower ones. A sputtered or ALD film isn't made so, and its structure may differ.", "known_errors": "At 30 sites of ten such defects in three compositions, r²SCAN's search was repeated with up to twice the starts and other random shakes. Of their 55 forms, 51 kept their energy within 0.05 eV. The other four differed by 0.3 to 0.5 eV (20 to 35% of r²SCAN's mean gap), two each way, so a search can miss a lower form. In cells four times as large, relaxed again in r²SCAN at the lower cutoff and with no new search, 55 formation energies moved by 0.13 eV, and 39 levels by 0.12 (root mean squares; both about 9% of that gap). Those of charged added O, of two holes and of two trapped electrons moved by up to 0.5. At the same structures, 16 r²SCAN levels differed in VASP by 0.04 eV, and 47 formation energies by 0.08 (root mean squares; 3 and 6% of that gap). From each method's conduction edge, 27 two-electron levels of added O, and of N, F or Cl in an O's place, lay on average 0.60 eV higher in r²SCAN than in the RPA with G₀W₀'s edge, and 0.42 higher in HSE06 (20 and 14% of G₀W₀'s gap). DD-PBE0's and HISS's differed from the RPA's by 2 and 4% of it (root mean squares).", "lab_check": "No energy or level of this defect in an amorphous film was compared with a measurement, so those and their trends with composition are unchecked. We found no sound measured energy of a peroxide of In, Ga or Zn. In crystals, the enthalpies of making Li₂O₂, SrO₂ and BaO₂ from their metals' oxides and O₂ were compared with measured ones, at 298 K and with r²SCAN's harmonic modes. HSE06's were too high by 0.29 eV for each added O (a root mean square; 49% of their size), which misses our bar of 0.2 eV, DD-PBE0's by 49%, HISS's by 41% and r²SCAN's by 27%. HSE06's changes between metals were off by 17% of the measured changes, within our bar of 50%. HSE06's gap of amorphous InGaZnO₄ is 21% under measured ones, and DD-PBE0's and HISS's are 8 to 9% over.", "cell": {"atoms": "In24 Ga48 O108", "side_Å": 13.04, "film's_density_g/cm³": 5.82}, "site": "cell 5, site 87, an O that was chosen at random, apart from its cell's others", "cell's_gap_eV": {"r²SCAN": 1.83, "HSE06": 2.89, "DD-PBE0": 3.92, "HISS": 3.87, "HSE06, relaxed": 2.94}, "calculated_static_permittivity_in_the_correction": 12.8, "charges": [{"charge": "0", "starting_structures": "48", "it_is": "a peroxide ion", "bonds": ["O–O at 1.467 Å"], "its_anions": [{"atom": "O", "its_metals_(and_how_many_O_each_has)": "Ga at 1.95 Å (5 O), In at 2.31 Å (5 O), In at 2.54 Å (7 O)", "Bader_charge_e": -0.73}, {"atom": "O", "its_metals_(and_how_many_O_each_has)": "In at 2.19 Å (6 O), In at 2.22 Å (7 O), In at 2.49 Å (5 O)", "Bader_charge_e": -0.72}], "from_the_chosen_site_Å": 2.94, "film's_change": {"furthest_move": "O by 0.70 Å", "move_over_0.5_Å": "1 O and 1 In", "bonds_broken": "3 In–O", "bonds_made": "2 In–O and 1 Ga–O"}, "atoms_within_3.5_Å_xyz": "O -0.63 -0.33 -0.19; O 0.63 0.33 0.19; In -0.57 1.20 1.85; Ga -0.69 -1.77 -1.49; In 2.03 0.66 -1.46; O 0.89 -2.27 1.01; In -2.52 0.74 -0.98; O 0.87 -0.76 -2.57; In 2.17 -0.83 1.76; O 0.44 2.84 0.88; O -2.30 1.78 0.81; O -1.77 -0.60 2.49; O -2.02 -0.75 -2.28; Ga -0.23 3.13 -0.78; O -1.87 -2.67 -0.22; O 1.03 0.31 3.10; O 0.95 2.41 -2.06; In -1.05 -2.67 1.80; O 3.39 -0.08 0.28; O -1.63 2.41 -1.89", "its_own_atoms'_wavenumbers_cm⁻¹": [931, 466, 440, 351, 263, 220], "formation_energy_eV": {"r²SCAN": 0.9, "HSE06": 1.08, "DD-PBE0": 1.05, "HISS": 0.93, "HSE06, relaxed": 1.08}, "to_add_for_a_free_energy_eV": {"against": "0.2 bar of O₂"}}, {"charge": "−1", "starting_structures": "8", "its_anions": [{"atom": "O", "its_metals_(and_how_many_O_each_has)": "Ga at 1.96 Å (5 O), In at 2.12 Å (5 O), In at 2.17 Å (5 O)", "Bader_charge_e": -1.04, "spin": 0.4}], "atoms_with_at_least_0.1_of_the_hole's_spin": [{"atom": "O", "its_metals_(and_how_many_O_each_has)": "Ga at 1.84 Å (4 O), Ga at 1.88 Å (4 O)", "Bader_charge_e": -0.99, "spin": 0.46, "is_the_defect's_own_atom": false}, {"atom": "O", "its_metals_(and_how_many_O_each_has)": "Ga at 1.96 Å (5 O), In at 2.12 Å (5 O), In at 2.17 Å (5 O)", "Bader_charge_e": -1.04, "spin": 0.4, "from_the_first_Å": 2.2, "is_the_defect's_own_atom": true}], "from_the_chosen_site_Å": 5.31, "film's_change": {"furthest_move": "O by 0.97 Å", "move_over_0.5_Å": "2 O and 1 In", "bonds_broken": "3 In–O and 1 Ga–O", "bonds_made": "3 In–O"}, "atoms_within_3.5_Å_xyz": "O 0.00 0.00 0.00; Ga 0.43 -1.16 1.52; In -0.48 2.06 0.13; In 1.75 -0.55 -1.17; O -2.16 -0.24 -0.37; O 1.33 -2.22 0.08; O 1.95 -0.18 2.06; O -1.30 -1.31 2.18; O 0.70 2.17 1.89; O 2.75 1.07 -0.26; O 0.69 2.40 -1.61; Ga 2.45 1.66 1.48; O -2.37 2.10 1.03; O -1.20 0.45 -3.11; Ga -2.66 -1.94 -0.87; Ga -3.23 0.48 0.99; O 0.99 -1.55 -2.92", "formation_energy_eV": {"r²SCAN": -0.66, "HSE06": -0.4, "DD-PBE0": -0.84, "HISS": -0.81, "HSE06, relaxed": -0.43}, "of_which_the_images'_correction_in_r²SCAN_eV": 0.08, "the_hole_as_it_relaxed_in_HSE06_directly,_with_that_method's_lengths_and_spins": {"its_anions": [{"atom": "O", "its_metals_(and_how_many_O_each_has)": "Ga at 1.96 Å (5 O), In at 2.11 Å (5 O), In at 2.19 Å (5 O)", "spin": 0.42}], "atoms_with_at_least_0.1_of_the_hole's_spin": [{"atom": "O", "its_metals_(and_how_many_O_each_has)": "Ga at 1.84 Å (4 O), Ga at 1.87 Å (4 O)", "spin": 0.47, "is_the_defect's_own_atom": false}, {"atom": "O", "its_metals_(and_how_many_O_each_has)": "Ga at 1.96 Å (5 O), In at 2.11 Å (5 O), In at 2.19 Å (5 O)", "spin": 0.42, "from_the_first_Å": 2.15, "is_the_defect's_own_atom": true}], "from_the_chosen_site_Å": 5.33, "from_the_other_charges'_forms_Å": {"0": 7.9, "−2": 0.2}, "film's_change": {"furthest_move": "O by 0.93 Å", "move_over_0.5_Å": "2 O and 1 In", "bonds_broken": "3 In–O and 1 Ga–O", "bonds_made": "3 In–O"}, "formation_energy_eV": {"HSE06, relaxed": -0.43}}}, {"charge": "−2", "starting_structures": "39", "it_is": "an oxide ion", "its_anions": [{"atom": "O", "its_metals_(and_how_many_O_each_has)": "Ga at 1.88 Å (5 O), In at 2.06 Å (5 O), In at 2.06 Å (5 O)", "Bader_charge_e": -1.27}], "from_the_chosen_site_Å": 5.17, "film's_change": {"furthest_move": "O by 0.99 Å", "move_over_0.5_Å": "3 O and 1 In", "bonds_broken": "2 In–O and 1 Ga–O", "bonds_made": "3 In–O"}, "atoms_within_3.5_Å_xyz": "O 0.00 0.00 0.00; Ga 0.28 -1.11 1.49; In -0.76 1.91 0.13; In 1.64 -0.55 -1.11; O 1.20 -2.26 0.11; O -2.57 -0.16 -0.36; O 1.81 -0.16 2.12; O 2.65 1.12 -0.22; O 0.49 2.17 1.90; O -1.45 -1.31 2.18; O 0.47 2.44 -1.56; Ga 2.24 1.67 1.51; O 0.86 -1.52 -2.91; O -1.39 0.46 -3.06", "its_own_atoms'_wavenumbers_cm⁻¹": [657, 528, 319], "highest_filled_Kohn–Sham_level,_where_it's_over_the_valence_edge_and_lies_at_the_defect,_from_the_conduction_edge_eV": {"r²SCAN": -0.99, "HSE06": -2.07, "DD-PBE0": -3.11, "HISS": -3.05, "HSE06, relaxed": -2.12}, "formation_energy_eV": {"r²SCAN": -1.57, "HSE06": -1.74, "DD-PBE0": -2.65, "HISS": -2.75, "HSE06, relaxed": -1.81}, "of_which_the_images'_correction_in_r²SCAN_eV": 0.39, "to_add_for_a_free_energy_eV": {"against": "0.2 bar of O₂", "100 °C": 0.4}}], "between_the_charges'_forms_in_r²SCAN_Å": {"0 and −1": 7.9, "0 and −2": 7.7, "−1 and −2": 0.2}, "levels_from_the_conduction_edge_eV": {"(0/−2)": {"r²SCAN": -1.24, "HSE06": -1.41, "DD-PBE0": -1.85, "HISS": -1.84, "HSE06, relaxed": -1.44}, "(0/−1)": {"r²SCAN": -1.56, "HSE06": -1.48, "DD-PBE0": -1.88, "HISS": -1.74, "HSE06, relaxed": -1.51}, "(−1/−2)": {"r²SCAN": -0.92, "HSE06": -1.34, "DD-PBE0": -1.82, "HISS": -1.94, "HSE06, relaxed": -1.38}}, "those_levels_over_the_valence_edge_eV": {"(0/−2)": {"r²SCAN": 0.59, "HSE06": 1.48, "DD-PBE0": 2.07, "HISS": 2.04, "HSE06, relaxed": 1.49}, "(0/−1)": {"r²SCAN": 0.27, "HSE06": 1.41, "DD-PBE0": 2.04, "HISS": 2.14, "HSE06, relaxed": 1.43}, "(−1/−2)": {"r²SCAN": 0.91, "HSE06": 1.55, "DD-PBE0": 2.1, "HISS": 1.94, "HSE06, relaxed": 1.55}}, "correlation_energy_U,_the_second_electron's_level_less_the_first's_eV": {"r²SCAN": 0.64, "HSE06": 0.14, "DD-PBE0": 0.07, "HISS": -0.2, "HSE06, relaxed": 0.12}, "stablest_of_these_charges_at_the_conduction_edge,_before_any_hop": {"r²SCAN": "−2", "HSE06": "−2", "DD-PBE0": "−2", "HISS": "−2", "HSE06, relaxed": "−2"}, "those_methods_agree_on_it": true, "note_on_the_runs": "A run of rough relaxations has up to four, with the time of all and the steps of the longest.", "run_times": ["rough r²SCAN relaxations of a search, in our DFT code, 36 runs (180 to 181 atoms): 89 to 1,883 s each on 4 vCPUs (AMD EPYC, Intel Xeon).", "relaxations with a learned potential, and not DFT, 2 runs (181 atoms): 7 s each on one shared H100.", "r²SCAN relaxation and single point, in our DFT code, 4 runs (180 to 181 atoms): 259 to 404 s each on 8 vCPUs (AMD EPYC, Intel Xeon).", "single points in HSE06, DD-PBE0, HISS, with the search for lower states, in our DFT code, 4 runs (180 to 181 atoms): 39 to 112 s each on one H100.", "HSE06 relaxation and single point, in our DFT code, 5 runs (180 to 181 atoms): 21 to 61 s each on one H100.", "r²SCAN force constants by finite differences, in our DFT code, 3 runs (180 to 181 atoms): 272 to 502 s each on 8 vCPUs (AMD EPYC).", "the molecule O₂ in each method, in our DFT code (2 atoms): 44 s on one H200.", "single points in r²SCAN, HSE06, DD-PBE0, HISS, with the search for lower states, in our DFT code (180 atoms): 138 s on one H100.", "single points in HSE06, with the search for lower states, in our DFT code (180 atoms): 41 s on one H100."]}